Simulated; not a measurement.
{"material": "amorphous Al₀.₉Zn₀.₁O₁.₄₅ on 4H-SiC", "family": "amorphous insulators on GaN and silicon carbide", "design": {"channel": "4H-SiC", "host": "Al", "guest": "Zn", "share": 0.1, "nitrogen": 0}, "what": "one periodic stack of amorphous Al₀.₉Zn₀.₁O₁.₄₅ and 4H-SiC(0001), with two interfaces", "formula": "Al44Zn5C120H24O83Si120", "method": "Quenched from the melt with the learned potential PET-MAD, and partly relaxed in r²SCAN with the channel's inner planes held. The barriers use this stack's line-up, HSE06 edges for the channel, and dielectric-dependent PBE0 edges for the vibrating glass. The channel is two mirrored halves, whose backs are capped with hydrogen and face each other across a gap.", "check_against_measurements": {"summary": "Barriers for holes were compared with 18 photoemission values from three groups, mostly of simple oxides on GaN. A change of insulator within one group's values was 0.63 eV off, against 1.03 eV for predicting no change, but among the metal oxides alone it was hardly better than predicting no change. Barriers for electrons failed the same check (1.6 eV off, no better than no change), and oxynitrides, the interface's own dipole and the other properties are unchecked.", "properties": {"barrier for holes": {"bar": "missed, with an error in a change of 0.63 eV, where 0.5 was allowed and predicting no change gives 1.03", "least_change_taken_as_resolved": "0.65 eV"}}, "failed": {"barrier for electrons": "an error in a change of 1.63 eV, against a bar of 0.50 and 1.60 for predicting no change"}}, "known_limit": "Against 12 measured cases on GaN and SiC, ten of this method's conduction edges were within about 0.8 eV, as often high as low. MgO's was about 3 eV too low, and that of an oxide of Al and Ti 1.5 eV too high. So a change in the barrier for electrons between insulators was no better than predicting none.", "caveats": ["By our own rule, a cell is partly crystallised if its cations' strongest Bragg peak is over half a perfect crystal's. Glassy ones have 0.15 to 0.4 of it, and some lie between.", "The hybrid's gaps of these glasses can miss those of real films by about 2 eV either way. Silica's is 9.9 eV against a measured 8.9 (Afanas'ev and Stesmans, 2000), and MgO's barriers on GaN are 2.3 eV for holes and 0.1 for electrons, against a measured 1.2 and 2.8 (Supardan and colleagues, 2019)."], "against_photoemission": "This very pair wasn't compared. In the check's Al₂O₃ on 4H-SiC, the insulator's conduction edge over the channel's valence edge is 0.82 eV below one group's measured value, and the barrier for holes is 0.71 eV above one group's measured value. This design may miss by another amount.", "quench_ps": 14.1, "partly_crystallised": false, "strongest_bragg_peak_of_the_cations": 0.486, "barriers_ev": {"electrons": 0.961, "holes": 2.724}, "r2scan_gap_at_one_k_point_ev": 2.597, "largest_force_left_ev_angstrom": 0.068, "structure_from_learned_potential": {"lattice_angstrom": [[9.228, 5.328, 0.0], [-9.228, 5.328, 0.0], [0.0, 0.0, 44.555]], "sites_fractional": [["Si", 0.0033, 0.5043, 0.6149], ["Si", 0.1643, 0.8339, 0.616], ["Si", 0.0001, 0.9991, 0.6152], ["Si", 0.1701, 0.3386, 0.615], ["Si", 0.3351, 0.6697, 0.6156], ["Si", 0.3322, 0.1673, 0.6139], ["Si", 0.4997, 0.503, 0.614], ["Si", 0.668, 0.8355, 0.6143], ["Si", 0.5029, 0.0076, 0.6168], ["Si", 0.6631, 0.334, 0.6149], ["Si", 0.8336, 0.671, 0.6144], ["Si", 0.8291, 0.1665, 0.6159], ["C", 0.1692, 0.6707, 0.6012], ["C", 0.3329, 0.9998, 0.6019], ["C", 0.1654, 0.1682, 0.6016], ["C", 0.3349, 0.5042, 0.6003], ["C", 0.5014, 0.8384, 0.6023], ["C", 0.4979, 0.3351, 0.6005], ["C", 0.6668, 0.6685, 0.6006], ["C", 0.8348, 0.0018, 0.6014], ["C", 0.6659, 0.17, 0.6006], ["C", 0.8331, 0.502, 0.6021], ["C", 0.0003, 0.8343, 0.6004], ["C", 0.9997, 0.3344, 0.6023], ["Si", 0.1673, 0.6677, 0.5587], ["Si", 0.3333, 0.9995, 0.5589], ["Si", 0.1662, 0.1669, 0.5586], ["Si", 0.3335, 0.5008, 0.5583], ["Si", 0.5001, 0.8345, 0.559], ["Si", 0.4994, 0.3334, 0.5582], ["Si", 0.6667, 0.667, 0.5582], ["Si", 0.8337, 0.0003, 0.5587], ["Si", 0.6663, 0.1671, 0.5586], ["Si", 0.8333, 0.5002, 0.5588], ["Si", 0.0001, 0.8334, 0.5583], ["Si", 0.9998, 0.3334, 0.559], ["C", 0.1667, 0.5, 0.5445], ["C", 0.3333, 0.8333, 0.5445], ["C", 0.1667, 1.0, 0.5445], ["C", 0.3333, 0.3333, 0.5445], ["C", 0.5, 0.6667, 0.5445], ["C", 0.5, 0.1667, 0.5445], ["C", 0.6667, 0.5, 0.5445], ["C", 0.8333, 0.8333, 0.5445], ["C", 0.6667, 1.0, 0.5445], ["C", 0.8333, 0.3333, 0.5445], ["C", 0.0, 0.6667, 0.5445], ["C", 0.0, 0.1667, 0.5445], ["Si", 0.1667, 0.5, 0.502], ["Si", 0.3333, 0.8333, 0.502], ["Si", 0.1667, 1.0, 0.502], ["Si", 0.3333, 0.3333, 0.502], ["Si", 0.5, 0.6667, 0.502], ["Si", 0.5, 0.1667, 0.502], ["Si", 0.6667, 0.5, 0.502], ["Si", 0.8333, 0.8333, 0.502], ["Si", 0.6667, 1.0, 0.502], ["Si", 0.8333, 0.3333, 0.502], ["Si", 0.0, 0.6667, 0.502], ["Si", 0.0, 0.1667, 0.502], ["C", 0.1667, 0.6667, 0.4879], ["C", 0.3333, 0.0, 0.4879], ["C", 0.1667, 0.1667, 0.4879], ["C", 0.3333, 0.5, 0.4879], ["C", 0.5, 0.8333, 0.4879], ["C", 0.5, 0.3333, 0.4879], ["C", 0.6667, 0.6667, 0.4879], ["C", 0.8333, 0.0, 0.4879], ["C", 0.6667, 0.1667, 0.4879], ["C", 0.8333, 0.5, 0.4879], ["C", 0.0, 0.8333, 0.4879], ["C", 0.0, 0.3333, 0.4879], ["Si", 0.1667, 0.6667, 0.4455], ["Si", 0.3333, 0.0, 0.4455], ["Si", 0.1667, 0.1667, 0.4455], ["Si", 0.3333, 0.5, 0.4455], ["Si", 0.5, 0.8333, 0.4455], ["Si", 0.5, 0.3333, 0.4455], ["Si", 0.6667, 0.6667, 0.4455], ["Si", 0.8333, 0.0, 0.4455], ["Si", 0.6667, 0.1667, 0.4455], ["Si", 0.8333, 0.5, 0.4455], ["Si", 0.0, 0.8333, 0.4455], ["Si", 0.0, 0.3333, 0.4455], ["C", 1.0, 0.5, 0.4315], ["C", 0.1667, 0.8333, 0.4315], ["C", 0.0, 0.0, 0.4315], ["C", 0.1667, 0.3333, 0.4315], ["C", 0.3333, 0.6667, 0.4315], ["C", 0.3333, 0.1667, 0.4315], ["C", 0.5, 0.5, 0.4315], ["C", 0.6667, 0.8333, 0.4315], ["C", 0.5, 1.0, 0.4315], ["C", 0.6667, 0.3333, 0.4315], ["C", 0.8333, 0.6667, 0.4315], ["C", 0.8333, 0.1667, 0.4315], ["Si", 1.0, 0.5, 0.389], ["Si", 0.1667, 0.8333, 0.389], ["Si", 0.0, 0.0, 0.389], ["Si", 0.1667, 0.3333, 0.389], ["Si", 0.3333, 0.6667, 0.389], ["Si", 0.3333, 0.1667, 0.389], ["Si", 0.5, 0.5, 0.389], ["Si", 0.6667, 0.8333, 0.389], ["Si", 0.5, 1.0, 0.389], ["Si", 0.6667, 0.3333, 0.389], ["Si", 0.8333, 0.6667, 0.389], ["Si", 0.8333, 0.1667, 0.389], ["C", 0.1667, 0.6667, 0.3749], ["C", 0.3333, 0.0, 0.3749], ["C", 0.1667, 0.1667, 0.3749], ["C", 0.3333, 0.5, 0.3749], ["C", 0.5, 0.8333, 0.3749], ["C", 0.5, 0.3333, 0.3749], ["C", 0.6667, 0.6667, 0.3749], ["C", 0.8333, 0.0, 0.3749], ["C", 0.6667, 0.1667, 0.3749], ["C", 0.8333, 0.5, 0.3749], ["C", 0.0, 0.8333, 0.3749], ["C", 0.0, 0.3333, 0.3749], ["H", 0.1667, 0.6667, 0.3509], ["H", 0.3333, 0.0, 0.3509], ["H", 0.1667, 0.1667, 0.3509], ["H", 0.3333, 0.5, 0.3509], ["H", 0.5, 0.8333, 0.3509], ["H", 0.5, 0.3333, 0.3509], ["H", 0.6667, 0.6667, 0.3509], ["H", 0.8333, 0.0, 0.3509], ["H", 0.6667, 0.1667, 0.3509], ["H", 0.8333, 0.5, 0.3509], ["H", 0.0, 0.8333, 0.3509], ["H", 0.0, 0.3333, 0.3509], ["Si", 0.9985, 0.4993, 0.9996], ["Si", 0.1642, 0.8318, 0.9999], ["Si", 0.0055, 0.0028, 0.001], ["Si", 0.1641, 0.3324, 0.9994], ["Si", 0.329, 0.6661, 0.0003], ["Si", 0.338, 0.1725, 0.001], ["Si", 0.506, 0.5019, 0.0], ["Si", 0.6606, 0.8306, 0.0005], ["Si", 0.4997, 0.0006, 0.9987], ["Si", 0.6647, 0.3338, 0.9984], ["Si", 0.8351, 0.6749, 0.999], ["Si", 0.8324, 0.1637, 0.9989], ["C", 0.164, 0.6654, 0.0144], ["C", 0.3332, 0.001, 0.0129], ["C", 0.169, 0.1706, 0.0145], ["C", 0.3333, 0.4993, 0.0125], ["C", 0.4968, 0.8336, 0.0142], ["C", 0.5023, 0.3356, 0.0151], ["C", 0.6676, 0.6693, 0.0145], ["C", 0.8325, 0.9979, 0.013], ["C", 0.6675, 0.1669, 0.0128], ["C", 0.833, 0.5035, 0.0122], ["C", 0.0013, 0.8353, 0.0147], ["C", 0.998, 0.3318, 0.0134], ["Si", 0.166, 0.6664, 0.0566], ["Si", 0.3335, 0.0001, 0.0561], ["Si", 0.1673, 0.1678, 0.0568], ["Si", 0.3332, 0.4995, 0.056], ["Si", 0.4994, 0.8336, 0.0565], ["Si", 0.5007, 0.3339, 0.0568], ["Si", 0.6671, 0.6671, 0.0567], ["Si", 0.8329, 0.9995, 0.0562], ["Si", 0.6668, 0.1667, 0.0558], ["Si", 0.8331, 0.5008, 0.0556], ["Si", 0.0, 0.8333, 0.0567], ["Si", 0.9995, 0.3329, 0.0563], ["C", 0.1667, 0.5, 0.0705], ["C", 0.3333, 0.8333, 0.0705], ["C", 0.1667, 1.0, 0.0705], ["C", 0.3333, 0.3333, 0.0705], ["C", 0.5, 0.6667, 0.0705], ["C", 0.5, 0.1667, 0.0705], ["C", 0.6667, 0.5, 0.0705], ["C", 0.8333, 0.8333, 0.0705], ["C", 0.6667, 1.0, 0.0705], ["C", 0.8333, 0.3333, 0.0705], ["C", 0.0, 0.6667, 0.0705], ["C", 0.0, 0.1667, 0.0705], ["Si", 0.1667, 0.5, 0.113], ["Si", 0.3333, 0.8333, 0.113], ["Si", 0.1667, 1.0, 0.113], ["Si", 0.3333, 0.3333, 0.113], ["Si", 0.5, 0.6667, 0.113], ["Si", 0.5, 0.1667, 0.113], ["Si", 0.6667, 0.5, 0.113], ["Si", 0.8333, 0.8333, 0.113], ["Si", 0.6667, 1.0, 0.113], ["Si", 0.8333, 0.3333, 0.113], ["Si", 0.0, 0.6667, 0.113], ["Si", 0.0, 0.1667, 0.113], ["C", 0.1667, 0.6667, 0.1272], ["C", 0.3333, 0.0, 0.1272], ["C", 0.1667, 0.1667, 0.1272], ["C", 0.3333, 0.5, 0.1272], ["C", 0.5, 0.8333, 0.1272], ["C", 0.5, 0.3333, 0.1272], ["C", 0.6667, 0.6667, 0.1272], ["C", 0.8333, 0.0, 0.1272], ["C", 0.6667, 0.1667, 0.1272], ["C", 0.8333, 0.5, 0.1272], ["C", 0.0, 0.8333, 0.1272], ["C", 0.0, 0.3333, 0.1272], ["Si", 0.1667, 0.6667, 0.1695], ["Si", 0.3333, 0.0, 0.1695], ["Si", 0.1667, 0.1667, 0.1695], ["Si", 0.3333, 0.5, 0.1695], ["Si", 0.5, 0.8333, 0.1695], ["Si", 0.5, 0.3333, 0.1695], ["Si", 0.6667, 0.6667, 0.1695], ["Si", 0.8333, 0.0, 0.1695], ["Si", 0.6667, 0.1667, 0.1695], ["Si", 0.8333, 0.5, 0.1695], ["Si", 0.0, 0.8333, 0.1695], ["Si", 0.0, 0.3333, 0.1695], ["C", 1.0, 0.5, 0.1835], ["C", 0.1667, 0.8333, 0.1835], ["C", 0.0, 0.0, 0.1835], ["C", 0.1667, 0.3333, 0.1835], ["C", 0.3333, 0.6667, 0.1835], ["C", 0.3333, 0.1667, 0.1835], ["C", 0.5, 0.5, 0.1835], ["C", 0.6667, 0.8333, 0.1835], ["C", 0.5, 1.0, 0.1835], ["C", 0.6667, 0.3333, 0.1835], ["C", 0.8333, 0.6667, 0.1835], ["C", 0.8333, 0.1667, 0.1835], ["Si", 1.0, 0.5, 0.226], ["Si", 0.1667, 0.8333, 0.226], ["Si", 0.0, 0.0, 0.226], ["Si", 0.1667, 0.3333, 0.226], ["Si", 0.3333, 0.6667, 0.226], ["Si", 0.3333, 0.1667, 0.226], ["Si", 0.5, 0.5, 0.226], ["Si", 0.6667, 0.8333, 0.226], ["Si", 0.5, 1.0, 0.226], ["Si", 0.6667, 0.3333, 0.226], ["Si", 0.8333, 0.6667, 0.226], ["Si", 0.8333, 0.1667, 0.226], ["C", 0.1667, 0.6667, 0.2402], ["C", 0.3333, 0.0, 0.2402], ["C", 0.1667, 0.1667, 0.2402], ["C", 0.3333, 0.5, 0.2402], ["C", 0.5, 0.8333, 0.2402], ["C", 0.5, 0.3333, 0.2402], ["C", 0.6667, 0.6667, 0.2402], ["C", 0.8333, 0.0, 0.2402], ["C", 0.6667, 0.1667, 0.2402], ["C", 0.8333, 0.5, 0.2402], ["C", 0.0, 0.8333, 0.2402], ["C", 0.0, 0.3333, 0.2402], ["H", 0.1667, 0.6667, 0.2642], ["H", 0.3333, 0.0, 0.2642], ["H", 0.1667, 0.1667, 0.2642], ["H", 0.3333, 0.5, 0.2642], ["H", 0.5, 0.8333, 0.2642], ["H", 0.5, 0.3333, 0.2642], ["H", 0.6667, 0.6667, 0.2642], ["H", 0.8333, 0.0, 0.2642], ["H", 0.6667, 0.1667, 0.2642], ["H", 0.8333, 0.5, 0.2642], ["H", 0.0, 0.8333, 0.2642], ["H", 0.0, 0.3333, 0.2642], ["O", 0.024, 0.5255, 0.6515], ["O", 0.6374, 0.8168, 0.963], ["Al", 0.1497, 0.5257, 0.8746], ["Al", 0.3607, 0.2082, 0.8246], ["Zn", 0.5048, 0.0577, 0.7956], ["O", 0.1737, 0.1793, 0.6937], ["O", 0.3606, 0.1967, 0.756], ["O", 0.6646, 0.5355, 0.762], ["Al", 0.6957, 0.5055, 0.8794], ["O", 0.8661, 0.379, 0.7397], ["O", 0.5019, 0.1875, 0.912], ["O", 0.5175, 0.7324, 0.7647], ["Al", 0.1637, 0.0885, 0.8784], ["O", 0.4825, 0.7957, 0.85], ["Al", 0.1649, 0.9056, 0.7954], ["O", 0.1194, 0.5179, 0.9141], ["O", 0.1918, 0.3591, 0.6515], ["Zn", 0.6568, 0.6875, 0.7421], ["Zn", 0.221, 0.2546, 0.7467], ["O", 0.8316, 0.8722, 0.9224], ["O", 0.9524, 0.6378, 0.7519], ["O", 0.4981, 0.1677, 0.8276], ["O", 0.769, 0.061, 0.8582], ["O", 0.492, 0.3421, 0.6932], ["O", 0.6348, 0.685, 0.8205], ["Al", 0.9426, 0.2062, 0.8712], ["O", 0.3666, 0.5947, 0.8097], ["Al", 0.5223, 0.3454, 0.9386], ["O", 0.1463, 0.3147, 0.9609], ["O", 0.3378, 0.6621, 0.6526], ["O", 0.8392, 0.7102, 0.9624], ["Al", 0.3388, 0.838, 0.8478], ["O", 0.6459, 0.3259, 0.9627], ["O", 0.5003, 0.9887, 0.962], ["O", 0.9968, 0.8304, 0.6987], ["O", 0.6634, 0.6702, 0.6957], ["O", 0.5182, 0.0318, 0.6539], ["O", 0.8375, 0.0025, 0.6937], ["Al", 0.0012, 0.168, 0.7018], ["Al", 0.6809, 0.1885, 0.7449], ["O", 0.6702, 0.8322, 0.6517], ["Al", 0.6737, 0.6736, 0.9392], ["O", 0.8241, 0.5082, 0.6908], ["O", 0.6901, 0.3441, 0.8656], ["Al", 0.4746, 0.0164, 0.9234], ["O", 0.1091, 0.6157, 0.7015], ["Al", 0.1689, 0.0076, 0.676], ["O", 0.2944, 0.4935, 0.8687], ["Al", 0.8089, 0.0262, 0.9314], ["O", 0.0029, 0.3342, 0.6937], ["Al", 0.5968, 0.9408, 0.8739], ["Zn", 0.8041, 0.6652, 0.8186], ["O", 0.5351, 0.5108, 0.9639], ["Al", 0.0218, 0.999, 0.8261], ["O", 0.3454, 0.8226, 0.9195], ["Al", 0.8447, 0.3544, 0.6984], ["O", 0.2989, 0.8797, 0.812], ["O", 0.0237, 0.1616, 0.7417], ["Al", 0.0497, 0.5517, 0.7388], ["Al", 0.0332, 0.7493, 0.8746], ["O", 0.4831, 0.0259, 0.7508], ["O", 0.1971, 0.0823, 0.8082], ["Al", 0.3321, 0.351, 0.6787], ["O", 0.9432, 0.2025, 0.911], ["Al", 0.4974, 0.3727, 0.7692], ["Al", 0.4942, 0.1776, 0.6766], ["Al", 0.0204, 0.3572, 0.9394], ["O", 0.8058, 0.2468, 0.8119], ["Al", 0.4598, 0.5265, 0.833], ["O", 0.1456, 0.8327, 0.6533], ["O", 0.806, 0.1511, 0.6516], ["Al", 0.6555, 0.4991, 0.6773], ["Al", 0.5064, 0.1858, 0.8697], ["O", 0.4396, 0.3797, 0.8092], ["Al", 0.9965, 0.8686, 0.9373], ["O", 0.3395, 0.1955, 0.8643], ["O", 0.4611, 0.9965, 0.8727], ["O", 0.3192, 0.6697, 0.9635], ["O", 0.3281, 0.1594, 0.6511], ["O", 0.6691, 0.1847, 0.7017], ["Al", 0.5356, 0.7672, 0.8082], ["O", 0.1458, 0.8164, 0.9633], ["O", 0.6308, 0.2938, 0.7677], ["Al", 0.7921, 0.4751, 0.7684], ["O", 0.5048, 0.5087, 0.6514], ["O", 0.0096, 0.4925, 0.9626], ["Al", 0.4932, 0.6794, 0.6789], ["O", 0.0509, 0.137, 0.8565], ["O", 0.5349, 0.5003, 0.8667], ["O", 0.9033, 0.0369, 0.8022], ["O", 0.1668, 0.9119, 0.7548], ["O", 0.0842, 0.9208, 0.8595], ["O", 0.0021, 0.9804, 0.6522], ["Al", 0.3411, 0.5681, 0.7701], ["Al", 0.2097, 0.1978, 0.9421], ["Al", 0.9855, 0.8088, 0.7399], ["O", 0.9832, 0.8331, 0.8062], ["O", 0.335, 0.5122, 0.6948], ["O", 0.3539, 0.3419, 0.9194], ["O", 0.6595, 0.5149, 0.9172], ["Al", 0.8319, 0.8399, 0.677], ["O", 0.3295, 0.04, 0.6987], ["Al", 0.8785, 0.0256, 0.7615], ["O", 0.6069, 0.953, 0.8042], ["Al", 0.3355, 0.0423, 0.738], ["Zn", 0.5473, 0.8892, 0.739], ["O", 0.8456, 0.1602, 0.9615], ["Al", 0.1689, 0.5056, 0.6771], ["Al", 0.4723, 0.7791, 0.9396], ["O", 0.1691, 0.699, 0.8629], ["O", 0.5402, 0.8507, 0.6971], ["O", 0.1349, 0.0519, 0.916], ["O", 0.8339, 0.505, 0.8079], ["Al", 0.7755, 0.079, 0.8174], ["O", 0.3472, 0.1952, 0.9642], ["O", 0.3781, 0.4399, 0.7553], ["Al", 0.162, 0.6941, 0.9356], ["O", 0.7418, 0.0632, 0.7513], ["O", 0.0431, 0.7511, 0.9138], ["O", 0.186, 0.5599, 0.759], ["Al", 0.8246, 0.3813, 0.8357], ["O", 0.8552, 0.8572, 0.7495], ["Al", 0.0011, 0.6656, 0.6767], ["Al", 0.6749, 0.0127, 0.6768], ["O", 0.857, 0.633, 0.8625], ["O", 0.629, 0.9706, 0.9137], ["O", 0.0341, 0.0171, 0.9646], ["O", 0.5135, 0.664, 0.9172], ["O", 0.641, 0.3326, 0.6515], ["O", 0.979, 0.3837, 0.8594], ["Al", 0.4177, 0.498, 0.8964], ["O", 0.8318, 0.679, 0.6519]]}, "structure_after_r2scan": {"lattice_angstrom": [[9.228, 5.328, 0.0], [-9.228, 5.328, 0.0], [0.0, 0.0, 44.555]], "sites_fractional": [["Si", 0.0039, 0.5022, 0.6151], ["Si", 0.1649, 0.8316, 0.616], ["Si", 0.0008, 0.997, 0.6153], ["Si", 0.1703, 0.336, 0.6151], ["Si", 0.3354, 0.6671, 0.6158], ["Si", 0.3329, 0.166, 0.614], ["Si", 0.5002, 0.5011, 0.614], ["Si", 0.6686, 0.8337, 0.6141], ["Si", 0.5035, 0.0054, 0.6168], ["Si", 0.6643, 0.3324, 0.6149], ["Si", 0.834, 0.6687, 0.6144], ["Si", 0.8297, 0.1643, 0.616], ["C", 0.1696, 0.6687, 0.6013], ["C", 0.3334, 0.9986, 0.6021], ["C", 0.166, 0.1663, 0.6015], ["C", 0.335, 0.5019, 0.6003], ["C", 0.5016, 0.8363, 0.6023], ["C", 0.4988, 0.3336, 0.6006], ["C", 0.6672, 0.6669, 0.6006], ["C", 0.8355, 0.0001, 0.6013], ["C", 0.6667, 0.1684, 0.6007], ["C", 0.834, 0.5004, 0.6021], ["C", 0.0007, 0.8324, 0.6004], ["C", 1.0, 0.3325, 0.6024], ["Si", 0.1675, 0.6674, 0.5588], ["Si", 0.3334, 0.9992, 0.559], ["Si", 0.1662, 0.1665, 0.5587], ["Si", 0.3336, 0.5004, 0.5584], ["Si", 0.5, 0.8341, 0.5591], ["Si", 0.4994, 0.3332, 0.5584], ["Si", 0.6667, 0.6667, 0.5583], ["Si", 0.834, 0.0001, 0.5588], ["Si", 0.6665, 0.1669, 0.5587], ["Si", 0.8335, 0.4999, 0.5589], ["Si", 0.0001, 0.833, 0.5584], ["Si", 0.9997, 0.3329, 0.5592], ["C", 0.1667, 0.5, 0.5445], ["C", 0.3333, 0.8333, 0.5445], ["C", 0.1667, 1.0, 0.5445], ["C", 0.3333, 0.3333, 0.5445], ["C", 0.5, 0.6667, 0.5445], ["C", 0.5, 0.1667, 0.5445], ["C", 0.6667, 0.5, 0.5445], ["C", 0.8333, 0.8333, 0.5445], ["C", 0.6667, 1.0, 0.5445], ["C", 0.8333, 0.3333, 0.5445], ["C", 0.0, 0.6667, 0.5445], ["C", 0.0, 0.1667, 0.5445], ["Si", 0.1667, 0.5, 0.502], ["Si", 0.3333, 0.8333, 0.502], ["Si", 0.1667, 1.0, 0.502], ["Si", 0.3333, 0.3333, 0.502], ["Si", 0.5, 0.6667, 0.502], ["Si", 0.5, 0.1667, 0.502], ["Si", 0.6667, 0.5, 0.502], ["Si", 0.8333, 0.8333, 0.502], ["Si", 0.6667, 1.0, 0.502], ["Si", 0.8333, 0.3333, 0.502], ["Si", 0.0, 0.6667, 0.502], ["Si", 0.0, 0.1667, 0.502], ["C", 0.1667, 0.6667, 0.4879], ["C", 0.3333, 0.0, 0.4879], ["C", 0.1667, 0.1667, 0.4879], ["C", 0.3333, 0.5, 0.4879], ["C", 0.5, 0.8333, 0.4879], ["C", 0.5, 0.3333, 0.4879], ["C", 0.6667, 0.6667, 0.4879], ["C", 0.8333, 0.0, 0.4879], ["C", 0.6667, 0.1667, 0.4879], ["C", 0.8333, 0.5, 0.4879], ["C", 0.0, 0.8333, 0.4879], ["C", 0.0, 0.3333, 0.4879], ["Si", 0.1667, 0.6667, 0.4455], ["Si", 0.3333, 0.0, 0.4455], ["Si", 0.1667, 0.1667, 0.4455], ["Si", 0.3333, 0.5, 0.4455], ["Si", 0.5, 0.8333, 0.4455], ["Si", 0.5, 0.3333, 0.4455], ["Si", 0.6667, 0.6667, 0.4455], ["Si", 0.8333, 0.0, 0.4455], ["Si", 0.6667, 0.1667, 0.4455], ["Si", 0.8333, 0.5, 0.4455], ["Si", 0.0, 0.8333, 0.4455], ["Si", 0.0, 0.3333, 0.4455], ["C", 1.0, 0.5, 0.4315], ["C", 0.1667, 0.8333, 0.4315], ["C", 0.0, 0.0, 0.4315], ["C", 0.1667, 0.3333, 0.4315], ["C", 0.3333, 0.6667, 0.4315], ["C", 0.3333, 0.1667, 0.4315], ["C", 0.5, 0.5, 0.4315], ["C", 0.6667, 0.8333, 0.4315], ["C", 0.5, 1.0, 0.4315], ["C", 0.6667, 0.3333, 0.4315], ["C", 0.8333, 0.6667, 0.4315], ["C", 0.8333, 0.1667, 0.4315], ["Si", 1.0, 0.5, 0.389], ["Si", 0.1667, 0.8333, 0.389], ["Si", 0.0, 0.0, 0.389], ["Si", 0.1667, 0.3333, 0.389], ["Si", 0.3333, 0.6667, 0.389], ["Si", 0.3333, 0.1667, 0.389], ["Si", 0.5, 0.5, 0.389], ["Si", 0.6667, 0.8333, 0.389], ["Si", 0.5, 1.0, 0.389], ["Si", 0.6667, 0.3333, 0.389], ["Si", 0.8333, 0.6667, 0.389], ["Si", 0.8333, 0.1667, 0.389], ["C", 0.1667, 0.6667, 0.3749], ["C", 0.3333, 0.0, 0.3749], ["C", 0.1667, 0.1667, 0.3749], ["C", 0.3333, 0.5, 0.3749], ["C", 0.5, 0.8333, 0.3749], ["C", 0.5, 0.3333, 0.3749], ["C", 0.6667, 0.6667, 0.3749], ["C", 0.8333, 0.0, 0.3749], ["C", 0.6667, 0.1667, 0.3749], ["C", 0.8333, 0.5, 0.3749], ["C", 0.0, 0.8333, 0.3749], ["C", 0.0, 0.3333, 0.3749], ["H", 0.1667, 0.6667, 0.3509], ["H", 0.3333, 0.0, 0.3509], ["H", 0.1667, 0.1667, 0.3509], ["H", 0.3333, 0.5, 0.3509], ["H", 0.5, 0.8333, 0.3509], ["H", 0.5, 0.3333, 0.3509], ["H", 0.6667, 0.6667, 0.3509], ["H", 0.8333, 0.0, 0.3509], ["H", 0.6667, 0.1667, 0.3509], ["H", 0.8333, 0.5, 0.3509], ["H", 0.0, 0.8333, 0.3509], ["H", 0.0, 0.3333, 0.3509], ["Si", 0.9972, 0.4973, 0.0004], ["Si", 0.1629, 0.8297, 0.0002], ["Si", 0.0044, 0.0008, 0.001], ["Si", 0.1635, 0.3307, 0.9995], ["Si", 0.3278, 0.664, 0.0005], ["Si", 0.3366, 0.1704, 0.001], ["Si", 0.505, 0.4998, 0.0001], ["Si", 0.659, 0.828, 0.0005], ["Si", 0.4987, 0.9984, 0.9987], ["Si", 0.6633, 0.3317, 0.9985], ["Si", 0.8338, 0.6726, 0.9992], ["Si", 0.8316, 0.1627, 0.999], ["C", 0.1633, 0.6641, 0.0147], ["C", 0.3323, 0.9994, 0.0129], ["C", 0.1679, 0.1687, 0.0146], ["C", 0.3327, 0.4976, 0.0126], ["C", 0.4959, 0.8318, 0.0143], ["C", 0.501, 0.3336, 0.0152], ["C", 0.6666, 0.6675, 0.0146], ["C", 0.8314, 0.9962, 0.0128], ["C", 0.6665, 0.1653, 0.0128], ["C", 0.8315, 0.5015, 0.0125], ["C", 0.0001, 0.8336, 0.0148], ["C", 0.9974, 0.3299, 0.0138], ["Si", 0.166, 0.6663, 0.0566], ["Si", 0.3333, 0.9998, 0.056], ["Si", 0.1672, 0.1675, 0.0567], ["Si", 0.3331, 0.4991, 0.0559], ["Si", 0.4992, 0.8332, 0.0564], ["Si", 0.5004, 0.3335, 0.0567], ["Si", 0.6668, 0.6667, 0.0566], ["Si", 0.8326, 0.999, 0.056], ["Si", 0.6667, 0.1664, 0.0557], ["Si", 0.8327, 0.5005, 0.0557], ["Si", 0.9998, 0.833, 0.0567], ["Si", 0.9994, 0.3324, 0.0563], ["C", 0.1667, 0.5, 0.0705], ["C", 0.3333, 0.8333, 0.0705], ["C", 0.1667, 1.0, 0.0705], ["C", 0.3333, 0.3333, 0.0705], ["C", 0.5, 0.6667, 0.0705], ["C", 0.5, 0.1667, 0.0705], ["C", 0.6667, 0.5, 0.0705], ["C", 0.8333, 0.8333, 0.0705], ["C", 0.6667, 1.0, 0.0705], ["C", 0.8333, 0.3333, 0.0705], ["C", 0.0, 0.6667, 0.0705], ["C", 0.0, 0.1667, 0.0705], ["Si", 0.1667, 0.5, 0.113], ["Si", 0.3333, 0.8333, 0.113], ["Si", 0.1667, 1.0, 0.113], ["Si", 0.3333, 0.3333, 0.113], ["Si", 0.5, 0.6667, 0.113], ["Si", 0.5, 0.1667, 0.113], ["Si", 0.6667, 0.5, 0.113], ["Si", 0.8333, 0.8333, 0.113], ["Si", 0.6667, 1.0, 0.113], ["Si", 0.8333, 0.3333, 0.113], ["Si", 0.0, 0.6667, 0.113], ["Si", 0.0, 0.1667, 0.113], ["C", 0.1667, 0.6667, 0.1272], ["C", 0.3333, 0.0, 0.1272], ["C", 0.1667, 0.1667, 0.1272], ["C", 0.3333, 0.5, 0.1272], ["C", 0.5, 0.8333, 0.1272], ["C", 0.5, 0.3333, 0.1272], ["C", 0.6667, 0.6667, 0.1272], ["C", 0.8333, 0.0, 0.1272], ["C", 0.6667, 0.1667, 0.1272], ["C", 0.8333, 0.5, 0.1272], ["C", 0.0, 0.8333, 0.1272], ["C", 0.0, 0.3333, 0.1272], ["Si", 0.1667, 0.6667, 0.1695], ["Si", 0.3333, 0.0, 0.1695], ["Si", 0.1667, 0.1667, 0.1695], ["Si", 0.3333, 0.5, 0.1695], ["Si", 0.5, 0.8333, 0.1695], ["Si", 0.5, 0.3333, 0.1695], ["Si", 0.6667, 0.6667, 0.1695], ["Si", 0.8333, 0.0, 0.1695], ["Si", 0.6667, 0.1667, 0.1695], ["Si", 0.8333, 0.5, 0.1695], ["Si", 0.0, 0.8333, 0.1695], ["Si", 0.0, 0.3333, 0.1695], ["C", 1.0, 0.5, 0.1835], ["C", 0.1667, 0.8333, 0.1835], ["C", 0.0, 0.0, 0.1835], ["C", 0.1667, 0.3333, 0.1835], ["C", 0.3333, 0.6667, 0.1835], ["C", 0.3333, 0.1667, 0.1835], ["C", 0.5, 0.5, 0.1835], ["C", 0.6667, 0.8333, 0.1835], ["C", 0.5, 1.0, 0.1835], ["C", 0.6667, 0.3333, 0.1835], ["C", 0.8333, 0.6667, 0.1835], ["C", 0.8333, 0.1667, 0.1835], ["Si", 1.0, 0.5, 0.226], ["Si", 0.1667, 0.8333, 0.226], ["Si", 0.0, 0.0, 0.226], ["Si", 0.1667, 0.3333, 0.226], ["Si", 0.3333, 0.6667, 0.226], ["Si", 0.3333, 0.1667, 0.226], ["Si", 0.5, 0.5, 0.226], ["Si", 0.6667, 0.8333, 0.226], ["Si", 0.5, 1.0, 0.226], ["Si", 0.6667, 0.3333, 0.226], ["Si", 0.8333, 0.6667, 0.226], ["Si", 0.8333, 0.1667, 0.226], ["C", 0.1667, 0.6667, 0.2402], ["C", 0.3333, 0.0, 0.2402], ["C", 0.1667, 0.1667, 0.2402], ["C", 0.3333, 0.5, 0.2402], ["C", 0.5, 0.8333, 0.2402], ["C", 0.5, 0.3333, 0.2402], ["C", 0.6667, 0.6667, 0.2402], ["C", 0.8333, 0.0, 0.2402], ["C", 0.6667, 0.1667, 0.2402], ["C", 0.8333, 0.5, 0.2402], ["C", 0.0, 0.8333, 0.2402], ["C", 0.0, 0.3333, 0.2402], ["H", 0.1667, 0.6667, 0.2642], ["H", 0.3333, 0.0, 0.2642], ["H", 0.1667, 0.1667, 0.2642], ["H", 0.3333, 0.5, 0.2642], ["H", 0.5, 0.8333, 0.2642], ["H", 0.5, 0.3333, 0.2642], ["H", 0.6667, 0.6667, 0.2642], ["H", 0.8333, 0.0, 0.2642], ["H", 0.6667, 0.1667, 0.2642], ["H", 0.8333, 0.5, 0.2642], ["H", 0.0, 0.8333, 0.2642], ["H", 0.0, 0.3333, 0.2642], ["O", 0.0259, 0.522, 0.6517], ["O", 0.6337, 0.8108, 0.9631], ["Al", 0.1356, 0.5171, 0.8765], ["Al", 0.3674, 0.1961, 0.8236], ["Zn", 0.5033, 0.0388, 0.7956], ["O", 0.1756, 0.1734, 0.6942], ["O", 0.3639, 0.1856, 0.7547], ["O", 0.669, 0.5261, 0.7602], ["Al", 0.6921, 0.4997, 0.8792], ["O", 0.8716, 0.3739, 0.7399], ["O", 0.5021, 0.1806, 0.9119], ["O", 0.5191, 0.7228, 0.7646], ["Al", 0.1665, 0.0866, 0.8781], ["O", 0.4831, 0.7869, 0.8499], ["Al", 0.1683, 0.8958, 0.795], ["O", 0.1025, 0.5134, 0.9154], ["O", 0.1921, 0.3537, 0.6516], ["Zn", 0.66, 0.6802, 0.7419], ["Zn", 0.2253, 0.2437, 0.7449], ["O", 0.8297, 0.8674, 0.9225], ["O", 0.9583, 0.6312, 0.7523], ["O", 0.4995, 0.1493, 0.8277], ["O", 0.7696, 0.0522, 0.8584], ["O", 0.4957, 0.3385, 0.6932], ["O", 0.6485, 0.6825, 0.819], ["Al", 0.944, 0.2, 0.8714], ["O", 0.3777, 0.5773, 0.8098], ["Al", 0.5204, 0.3409, 0.9386], ["O", 0.1451, 0.3121, 0.961], ["O", 0.338, 0.6561, 0.6527], ["O", 0.837, 0.7066, 0.9626], ["Al", 0.3368, 0.8266, 0.8486], ["O", 0.6441, 0.3224, 0.9628], ["O", 0.499, 0.9847, 0.9622], ["O", 0.9991, 0.8231, 0.6987], ["O", 0.6663, 0.6654, 0.6954], ["O", 0.52, 0.0271, 0.6539], ["O", 0.8394, 0.9948, 0.6937], ["Al", 0.0018, 0.1612, 0.7019], ["Al", 0.6815, 0.1786, 0.7446], ["O", 0.6717, 0.8311, 0.6516], ["Al", 0.6713, 0.6682, 0.9392], ["O", 0.8281, 0.5048, 0.6911], ["O", 0.685, 0.3388, 0.8647], ["Al", 0.4738, 0.0096, 0.9236], ["O", 0.1136, 0.6099, 0.7019], ["Al", 0.1726, 0.004, 0.6755], ["O", 0.2703, 0.4753, 0.8735], ["Al", 0.8089, 0.0226, 0.9315], ["O", 0.0038, 0.3275, 0.6939], ["Al", 0.5971, 0.9319, 0.8742], ["Zn", 0.8164, 0.6594, 0.8185], ["O", 0.535, 0.5075, 0.9639], ["Al", 0.0267, 0.9935, 0.8257], ["O", 0.3424, 0.8163, 0.92], ["Al", 0.8466, 0.3498, 0.6987], ["O", 0.2978, 0.8644, 0.8122], ["O", 0.0262, 0.1541, 0.7417], ["Al", 0.0556, 0.5449, 0.7392], ["Al", 0.0312, 0.746, 0.875], ["O", 0.4846, 0.0144, 0.7508], ["O", 0.2023, 0.0738, 0.8075], ["Al", 0.3343, 0.3441, 0.6782], ["O", 0.9429, 0.1966, 0.9112], ["Al", 0.5034, 0.3607, 0.7669], ["Al", 0.501, 0.1744, 0.677], ["Al", 0.0123, 0.3505, 0.9404], ["O", 0.8072, 0.2363, 0.8117], ["Al", 0.4867, 0.5174, 0.8288], ["O", 0.1475, 0.8289, 0.6533], ["O", 0.806, 0.1448, 0.6518], ["Al", 0.6595, 0.4953, 0.6772], ["Al", 0.5063, 0.1756, 0.8699], ["O", 0.459, 0.3668, 0.8075], ["Al", 0.9944, 0.8647, 0.9377], ["O", 0.3422, 0.1882, 0.8633], ["O", 0.4595, 0.9855, 0.8733], ["O", 0.3167, 0.665, 0.9637], ["O", 0.3292, 0.1598, 0.6514], ["O", 0.6685, 0.1842, 0.7022], ["Al", 0.5385, 0.7573, 0.8089], ["O", 0.1424, 0.8121, 0.9637], ["O", 0.6346, 0.2855, 0.767], ["Al", 0.7963, 0.4668, 0.7679], ["O", 0.5057, 0.5063, 0.6516], ["O", 0.0065, 0.4879, 0.9638], ["Al", 0.493, 0.6699, 0.6787], ["O", 0.0528, 0.1326, 0.8559], ["O", 0.5305, 0.4959, 0.8659], ["O", 0.9069, 0.0291, 0.802], ["O", 0.1704, 0.9023, 0.7545], ["O", 0.0849, 0.9172, 0.8595], ["O", 0.0043, 0.9768, 0.6523], ["Al", 0.3456, 0.5567, 0.77], ["Al", 0.2085, 0.1956, 0.9419], ["Al", 0.9888, 0.8005, 0.7398], ["O", 0.9889, 0.8273, 0.8059], ["O", 0.3359, 0.5046, 0.695], ["O", 0.3558, 0.3374, 0.9193], ["O", 0.6582, 0.5098, 0.917], ["Al", 0.8355, 0.8332, 0.677], ["O", 0.3327, 0.0338, 0.6981], ["Al", 0.8811, 0.0178, 0.7613], ["O", 0.6117, 0.9419, 0.804], ["Al", 0.338, 0.0306, 0.7372], ["Zn", 0.5505, 0.8791, 0.7387], ["O", 0.8459, 0.1605, 0.9615], ["Al", 0.1711, 0.4989, 0.677], ["Al", 0.4685, 0.7709, 0.9396], ["O", 0.1645, 0.6922, 0.8636], ["O", 0.5406, 0.8417, 0.6968], ["O", 0.1351, 0.0502, 0.9157], ["O", 0.8353, 0.4945, 0.8075], ["Al", 0.7786, 0.0696, 0.8175], ["O", 0.3452, 0.1935, 0.9642], ["O", 0.381, 0.428, 0.7552], ["Al", 0.1573, 0.6891, 0.9364], ["O", 0.7443, 0.0551, 0.7508], ["O", 0.0405, 0.7492, 0.9141], ["O", 0.1902, 0.5512, 0.7599], ["Al", 0.8209, 0.3689, 0.8353], ["O", 0.8592, 0.8495, 0.7495], ["Al", 0.0058, 0.6606, 0.6769], ["Al", 0.6761, 0.9974, 0.6753], ["O", 0.8543, 0.6298, 0.8629], ["O", 0.6282, 0.9654, 0.914], ["O", 0.0328, 0.0139, 0.9645], ["O", 0.5116, 0.658, 0.9169], ["O", 0.6442, 0.3307, 0.6516], ["O", 0.969, 0.3742, 0.8601], ["Al", 0.4107, 0.4916, 0.8959], ["O", 0.8313, 0.6743, 0.652]]}, "definitions": "The barrier for holes is the channel's valence edge less the insulator's, and that for electrons is the insulator's conduction edge less the channel's. By our own rule, the glass's valence edge passes over one filled level for every 20 anions, which in oxides usually puts it 0.2 to 0.7 eV under the highest, and with nitrogen can put it further. Its conduction edge passes over up to as many empty levels that are spread over fewer than ten atoms.", "run_times": ["r²SCAN and HSE06 on the channel's crystal (8 atoms): 8 s on 16 vCPUs (Intel Xeon).", "melt, quench and vibrations of the glass with PET-MAD, 6 runs (125 atoms): 2,875 to 2,987 s each on 4 vCPUs (AMD EPYC).", "r²SCAN relaxation of the glass in the DFT code, 6 runs (125 atoms): 141 to 419 s each on 16 vCPUs (AMD EPYC, Intel Xeon).", "levels of the glass in the DFT code, once with HSE06 and twice with dielectric-dependent PBE0, 6 runs (125 atoms): 167 to 326 s each on 16 vCPUs (AMD EPYC, Intel Xeon).", "melt and quench of the insulator on the channel with PET-MAD, 10 runs (300 atoms): 976 to 2,185 s each on 16 vCPUs (AMD EPYC).", "r²SCAN relaxation of the stack in the DFT code, 10 runs (396 atoms): 149 to 284 s each on 16 vCPUs (AMD EPYC, Intel Xeon)."]}